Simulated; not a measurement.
{"material": "amorphous As₂S₃", "nominal_atomic_percent": {"As": 40.0, "S": 60.0}, "how_its_cells_were_made": "A learned potential (a NEP) cooled 6 melts of about 100 atoms (starting temperature 1200 K) at 0.7 K/ps, under 0.3 GPa, and another, PET-MAD, annealed them. VASP, in r²SCAN+rVV10 without spin, then relaxed each glass's atoms and volume at 0 K. The melts were cooled under a load, which was chosen to bring six trial glasses near their measured densities. So fast a quench leaves more disorder than a real glass has, and the composition may really crystallise or unmix.", "cells": 6, "density": {"method": "The volume that VASP's r²SCAN+rVV10 gave after the learned potential's quench.", "known_error": "It was about 4% under the measured density in 32 chalcogenide glasses and films.", "g_per_cm3": 3.09}, "thermal_conductivity": {"method": "Calculated by the harmonic theory of Allen and Feldman, in r²SCAN+rVV10 without spin, by our plane-wave PAW DFT code. That relaxed each cell's atoms again at its volume, to 0.003 eV/Å, and found its force constants by perturbation theory, at 300 eV and Γ. They were interpolated to 4×4×4 wavevectors, with the long-ranged forces of the Born charges. A mode's diffusivity sums its couplings to the others by the heat flux, and we gave that sum's delta function a Gaussian's standard deviation of 0.55 to 0.57 meV, which is four spacings of the lower half of the modes. The modes have Bose–Einstein statistics, and the structure is frozen at every temperature. Anharmonicity, the long free paths of sound waves, any electrons' heat and a film's interfaces are left out.", "known_error": "It usually reads low, and it failed its check on changes. For about 35 chalcogenide glasses and films at room temperature, it gave a median of about 0.75 of the measured value, and 0.6 to 1.15 for eight in ten. Most bulk selenides read about 0.7, as did Ge₂Sb₂Te₅, the best-measured film, while one laboratory's films and two Te-rich glasses mostly read high. It followed the changes among bulk Ge–Ga–Se glasses, but among like tellurides it did worse than assuming none. Other temperatures are unchecked, and many such glasses soften or crystallise below 600 K.", "numerical_tests": "In tests on about ten chalcogenide cells, another k-point moved the value at 300 K by up to 4%, and the recommended 500 eV by about 1% at most. Leaving out the Born charges' forces lowered it by 2 to 6%. VASP's force constants, with our own sum, gave 7% more in one cell. Twice the atoms moved GeSe₂'s by −1 ± 3%.", "cautions": ["Some of these results are doubtful; see the notes after them."], "at_300_k_w_per_m_k": 0.197, "its_standard_error_over_the_cells": 0.005, "by_cell_at_300_k_w_per_m_k": {"1": 0.178, "2": 0.203, "3": 0.197, "4": 0.209, "5": 0.186, "6": 0.207}, "thermal_diffusivity_at_300_k_mm2_per_s": 0.139, "by_temperature_w_per_m_k": {"100 K": 0.157, "150 K": 0.176, "200 K": 0.187, "250 K": 0.193, "300 K": 0.197, "400 K": 0.201, "500 K": 0.203, "600 K": 0.204}, "notes_on_the_results": {"cautions": ["In cells 1, 3 and 6, some interpolated modes away from Γ are imaginary, and are left out."]}}, "minimum_thermal_conductivity": {"method": "Cahill and Pohl's formula, for comparison, with the speeds of sound from Voigt's averages of VASP's r²SCAN+rVV10 elastic constants. For those a learned potential proposed how the ions follow a strain.", "known_error": "It reads high. For about 35 chalcogenides, the value at 300 K was a median 1.3 times the measured one, and 1.1 to 2.1 for eight in ten. Such cells' Young's moduli average about 14% under the measured ones, so the speeds are probably a little low.", "longitudinal_and_transverse_speeds_km_per_s": [2.54, 1.37], "at_300_k_w_per_m_k": 0.33, "at_high_temperature_w_per_m_k": 0.33}, "thermodynamics": {"method": "Our harmonic sums over the same r²SCAN+rVV10 modes of our DFT code, at constant volume.", "known_error": "They weren't checked against measurements. They leave out anharmonicity, expansion, the glass transition and the configurational entropy.", "heat_capacity_j_per_g_k": {"100 K": 0.283, "150 K": 0.364, "200 K": 0.412, "250 K": 0.441, "300 K": 0.459, "400 K": 0.478, "500 K": 0.488, "600 K": 0.494}, "vibrational_entropy_at_300_k_j_per_k_and_mole_of_atoms": 34.2, "zero_point_energy_mev_per_atom": 37.2}, "vibrations": {"method": "Our sums over the same harmonic r²SCAN+rVV10 modes and Allen–Feldman diffusivities of our DFT code, with the cells pooled. A participation ratio is 1 where all atoms share a mode's energy equally.", "known_error": "They weren't checked against measurements. In four cells of various glasses, VASP's wavenumbers agreed within about 5 cm⁻¹ (root mean square). So small a cell describes the lowest band poorly, and overstates a localised mode's participation ratio.", "columns": ["per cent of the modes", "their mean diffusivity in mm²/s", "per cent of the conductivity at 300 K", "their mean participation ratio at Γ", "per cent of the infrared intensity at Γ, by the Born charges of every cell"], "by_wavenumber_per_cm": {"0 to 50": [11.6, 0.372, 34.3, 0.45, 0.6], "50 to 100": [17.7, 0.209, 29.1, 0.44, 2.4], "100 to 150": [15.0, 0.12, 13.9, 0.36, 4.0], "150 to 200": [12.7, 0.059, 5.7, 0.25, 4.6], "200 to 250": [4.3, 0.013, 0.4, 0.09, 3.6], "250 to 300": [5.8, 0.08, 3.2, 0.16, 40.9], "300 to 350": [15.8, 0.087, 8.9, 0.26, 31.0], "350 to 400": [15.7, 0.047, 4.5, 0.21, 12.0], "400 to 450": [0.4, 0.007, 0.0, 0.06, 0.5], "450 to 500": [0.7, 0.0, 0.0, 0.02, 0.4], "500 to 550": [0.2, 0.0, 0.0, 0.02, 0.0]}}, "dielectric_response": {"method": "Perturbation theory in r²SCAN+rVV10 by our DFT code, on one shifted k-point, with the ions' part from the harmonic modes at Γ. One soft mode can dominate that part in a cell, so these are medians over every cell.", "known_error": "These weren't checked against measurements, and defect levels in a quenched cell's gap can inflate them. In 99 chalcogenide cells the electronic constant was a median 6% above that of a method in VASP, and the static one 9%.", "electronic_dielectric_constant": 6.19, "static_dielectric_constant": 9.4, "mean_born_charges_e": {"As": 1.99, "S": -1.33}}, "run_times": ["melt and quench on a learned NEP in LAMMPS, and an anneal on PET-MAD-S 1.6, 6 runs (100 atoms): 1,036 to 1,107 s each on 4 vCPUs (AMD EPYC).", "r²SCAN+rVV10 relaxation, perturbation theory with a field and Allen–Feldman sums in our DFT code, 6 runs (100 atoms): 622 to 729 s each on 16 vCPUs (AMD EPYC)."]}